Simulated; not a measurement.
{"subject": "ZnO with Sb on 1.39% of the Zn sites (5.9×10²⁰ cm⁻³)", "series": ["Dopants on 1.39% of the Zn sites of ZnO (5.9×10²⁰ cm⁻³)", "Sb on Zn in ZnO"], "host": {"name": "ZnO", "space_group": "P6_3mc", "conventional_vectors_ang": {"a": [3.235, 0.0, 0.0], "b": [-1.618, 2.802, 0.0], "c": [0.0, 0.0, 5.212]}, "about": "Its lattice was relaxed beforehand in our DFT code, with r²SCAN.", "conduction_edge_at": "Γ", "valence_edge_at": "Γ"}, "cell": {"about": "One neutral dopant in a periodic cell with the undoped lattice, so the dopants form an ordered array, all of them substitutional, with no pairs, clusters or compensating defects. It doesn't show whether so much can be dissolved, or how much of it would be active in a real sample. In particular, one neutral dopant can't form a negative DX centre by taking another's electron.", "formula": "Zn71O72Sb", "nearest_dopants_apart_ang": 11.2, "vectors_ang": [[-9.706, -5.604, 0.0], [-9.706, 5.604, 0.0], [0.0, 0.0, -15.635]]}, "structure": {"method": "r²SCAN in VASP 6.6.1 (our patched build), on a k-mesh of 3×3×3, through Γ, with our own optimiser. PBEsol first relaxed 6 starts with no symmetry in a cell of 72 atoms: the dopant on its site, with its neighbours moved out or in, with a bond broken in either of two ways, and shaken. r²SCAN then relaxed the lowest few there, each with the symmetry that it nearly had, and the best once more with no symmetry and a bond stretched. That search was repeated in a cell of 32 atoms, where free electrons cost more, and its best form, if new, was tried too. The lowest, and up to five others that might be lower at this concentration, were then relaxed in this cell. A form with less symmetry is taken only if it's lower by about 0.03 eV. In r²SCAN, a dopant whose valence differs from the replaced atom's began with a moment, and unless one is given lost it, or was lower without it. A hybrid's own relaxation, which wasn't run, might trap a carrier that this leaves free.", "known_error": "The search can miss a lower form for a dopant with two or more spare electrons. ", "site": "Zn site, beside 4 O", "point_group": "3m", "keeps_the_site's_symmetry": true, "dopant's_move_ang": 0.1, "bonds_ang": ["O 2.091", "O 2.091", "O 2.091", "O 2.233"], "the_replaced_atom's_bonds_ang": ["O 1.971", "O 1.971", "O 1.971", "O 1.978"], "atoms_near_the_dopant_ang": ["Sb 0.000 0.000 0.000", "O -1.665 -0.961 -0.822", "O 0.000 1.923 -0.822", "O 1.665 -0.961 -0.822", "O 0.000 0.000 2.233", "Zn -1.682 -0.971 2.636", "Zn 0.000 1.942 2.636", "Zn 1.682 -0.971 2.636", "Zn -3.298 0.004 -0.096", "Zn 1.646 -2.858 -0.096", "Zn -1.646 -2.858 -0.096", "Zn 1.652 2.854 -0.096", "Zn -1.652 2.854 -0.096", "Zn 3.298 0.004 -0.096", "O 0.000 0.000 -3.342", "Zn -1.645 -0.950 -2.848", "Zn 0.000 1.900 -2.848", "Zn 1.645 -0.950 -2.848", "O -3.223 -0.012 1.870", "O 1.622 -2.785 1.870", "O -1.622 -2.785 1.870", "O 1.601 2.797 1.870", "O -1.601 2.797 1.870", "O 3.223 -0.012 1.870", "O 0.000 -3.713 -0.734", "O 3.216 1.857 -0.734", "O -3.216 1.857 -0.734"], "other_forms": [{"energy_over_it_eV": -0.03, "site": "Zn site, beside 4 O", "point_group": "m", "keeps_the_site's_symmetry": false, "dopant's_move_ang": 0.27, "atoms'_largest_offset_from_that_point_group_ang": 0.007, "bonds_ang": ["O 2.044", "O 2.123", "O 2.129", "O 2.148"]}], "notes": ["Another site or form lies close, and the other methods might prefer it."]}, "lattice_strain": {"method": "r²SCAN in VASP 6.6.1 (our patched build): the doped cell's stress, less the undoped cell's and corrected for the plane waves' cutoff and the forces left on its atoms, over the host's stiffness. This is the strain that would free the cell, to first order, averaged over the dopant's orientations. It includes the free carriers' own effect. The bands below are at the undoped lattice, and the gap's further change is the undoped host's under this strain, in r²SCAN.", "known_error": "Against measured lattices, for 17 dopants in Si, Ge, diamond, GaAs, GaSb and two oxides, the median error in the strain over the dopants' density was 0.25 Å³, or 9%, with every sign right, which passed our check. In those oxides, Nb's in SrTiO₃ was 1% too large, and Sn's in In₂O₃ 37% too small. It has no layered host.", "mean_linear_strain_percent": 0.265, "by_axis_percent": {"across c": 0.137, "along c": 0.522}, "linear_strain_over_the_dopants'_density_ang3": 4.51, "gap's_further_change_eV": -0.017}, "bands": {"method": "Each method is a self-consistent run in VASP 6.6.1 (our patched build) on the structure above, with a Gaussian smearing of 0.08 eV and no spin–orbit coupling. Our own script unfolds its orbitals by projecting them on the host's Bloch states. A doped cell's band edge is where most of the weight of the host's edge state has gone, so the dopant's own states may lie in the gap beyond it. Where the dopant splits degenerate states, an edge or valley is the mean of those that fold onto one k-point of the cell. Changes are from the same cell with no dopant, and an edge's own shift is against the mean potential at the cores of the host's atoms beyond the dopant's neighbours. A share on an atom is that of the weight within all the atoms' spheres. Carriers count as free where over half of their orbital (or 35%, if that gives a whole number of them) lies on the host's few states nearest the edge, or nearly all on its nearest dozen, and the edge itself holds some. Two filled orbitals that share one such state evenly count as one. The plane waves reach 430 eV, with the PAW files O_GW, Sb_GW and Zn_GW. The undoped host's Fermi surface for that many carriers comes from fine k-meshes of its primitive cell, in the same method, at 0 K, and gives the rigid bands' values. The unfolded band's shift and slope at one pair of k-points then give the values with the dopant, and those with the same carriers in a uniform background in its place. Those points lie away from the array's Bragg planes, on HSE06's surface for the nearest of 0.5, 1, 2 or 3 carriers in the cell. An ordered array also slows an orbital just by mixing in the host's states that it folds nearby, as a random alloy wouldn't. So the slope is divided by that which the same mixture of up to 14 of the nearest would have in the rigid bands. The Fermi level and the edges keep the array's repulsion between those states, except among nearly level ones, whose mean is taken. The optical mass is ne²/ε₀ωp², with ωp unscreened, so a measured plasma edge lies lower by about √ε∞. It has no enhancement by phonons. None of these functionals has the carriers' dynamical screening, which narrows a real doped crystal's gap, and only the hybrid has part of their exchange. The absorption edge is the lowest vertical transition that the carriers don't block, whether or not it's allowed, with no excitons or band tails. The band that holds no carriers is taken to shift as its edge does. The array folds host states near the conduction edge onto each other, and the dopant's self-consistent potential mixes them. The scattering potential is the root-mean-square matrix element between those that first become nearly level, about 0.54 eV from the edge and 0.40 Å⁻¹ apart, times the cell's volume. Where a second band is nearly level at the same wavevector, the mean includes the element with it too, which may be zero by symmetry. In the Born approximation the rate of scattering between them goes as its square. It isn't a mobility, and says nothing of scattering between other states. It's left out where the dopant mixes them strongly with further levels. Levels are from the doped cell's valence edge, and their ranges are over the k-points that were run. The dopant's own are the states with over a quarter of their weight on it, within the energies that were looked at.", "known_error": "The masses missed our check against measured plasma energies: for 10 pairs of host and dopant, HSE06's median error was 32%, and the meta-GGAs' 19 to 34%. In HSE06, Mo in In₂O₃ got no mass, and counts as a miss. P in Ge was within 1%, Sn in In₂O₃ about 10% too light, C in GaAs 45% too heavy, and Nb in SrTiO₃ 65% too light. Two labs' masses for Al in ZnO themselves differ by a factor of 1.8. The rise of the absorption edge, or of the Fermi level over the valence edge, missed our check: for 10 donors in oxides and GaN, HSE06's was always above the measured one, by a median of 0.24 eV, or 82%, and the meta-GGAs' by 0.23 to 0.29 eV. It had the right order in 39 of the 41 pairs of one lab's samples that differ by over 0.05 eV. The gap's narrowing by carriers missed our check: for Si in β-Ga₂O₃ and Zn in GaAs, HSE06 gave only about 12% of that inferred from measurements, and the meta-GGAs about 5%. Which of a dopant's carriers are bound, and its own levels, weren't checked against measurements, and one dopant in a cell can't be a mixture of charge states. Mo on 6.25% of In₂O₃'s In sites has no free electrons here in HSE06, though measured Mo-doped films have 2 to 5×10²⁰ cm⁻³. In our tests on F in ZnO and Al in Si, a cutoff of 620 eV with finer grids moved the meta-GGAs' change of gap, Fermi level and mass by at most 1%. For Al in 54 atoms of Si, a finer k-mesh moved HSE06's by 3%, 1% and under 1%. The array's shape matters. For 147 dopants in two shapes of cell, scaled to one concentration, r²SCAN's change of gap differed by a median of 0.012 eV (28% of it), and for one in ten by over 0.04 eV, or more than its own size. Between two shapes of cell, for 120 donors and acceptors in r²SCAN, the dopant's effect on the Fermi level differed by a median of 0.006 eV (2% of its depth), and for one in ten by over 0.04 eV (9%). Its effect on the mass differed by under 4% of the mass for nine in ten.", "r²SCAN, a meta-GGA": {"k_mesh": "3×3×3, through Γ", "spin": "It was run without spin.", "outcome": "Each dopant gives 1 free electron to the host's conduction band, or 5.9×10²⁰ cm⁻³.", "undoped_gap_eV": 1.232, "gap_change_eV": 0.327, "conduction_edge": {"shift_eV": 0.319, "weight_kept_percent": 67, "on_the_dopant_percent": 10.0, "split_between": [{"shift_eV": -0.863, "weight_percent": 32}, {"shift_eV": 0.319, "weight_percent": 67}]}, "valence_edge": {"shift_eV": -0.008, "weight_kept_percent": 96, "on_the_dopant_percent": 0.0, "split_between": [{"shift_eV": -0.273, "weight_percent": 14}, {"shift_eV": 0.037, "weight_percent": 81}]}, "free_electrons": {"with_the_dopant": {"fermi_level_above_the_conduction_edge_eV": 0.633, "fermi_level_above_the_valence_edge_eV": 2.192, "absorption_edge's_rise_eV": 1.046, "optical_mass_in_electron_masses": 0.427, "unscreened_plasma_energy_eV": 1.38}, "undoped_in_a_uniform_background": {"gap_change_eV": -0.012, "fermi_level_above_the_conduction_edge_eV": 0.872, "absorption_edge's_rise_eV": 0.946, "optical_mass_in_electron_masses": 0.395, "unscreened_plasma_energy_eV": 1.43}, "undoped_with_rigid_bands": {"fermi_level_above_the_conduction_edge_eV": 0.869, "absorption_edge's_rise_eV": 0.955, "optical_mass_in_electron_masses": 0.395, "optical_mass_by_axis": {"across c": 0.401, "along c": 0.384}, "unscreened_plasma_energy_eV": 1.43, "states_at_the_fermi_level_per_eV_cm3": 1.4e+21}, "rigid_bands'_change_with_spin_orbit_coupling": {"fermi_level's_depth_eV": 0.0, "optical_mass_percent": 0}}, "band_at_the_fermi_surface": {"slope_over_the_undoped_band's": 0.93, "with_only_the_seven_nearest_put_down_to_the_array": 0.91, "with_the_array's_own_slowing": 0.8, "weight_kept_percent": 85, "on_the_dopant_percent": 3.1, "mostly_in_its_shell": "s", "on_the_replaced_atom_when_undoped_percent": 0.6}, "impurity_bands_in_the_gap": [{"mean_eV": 0.57, "range_eV": [0.38, 0.6], "filled_percent": 100, "on_the_dopant_percent": 24, "on_its_neighbours_percent": 51, "can_hold_electrons": 2}], "energies_looked_at_eV": [-1.2, 5.1]}, "TASK, a meta-GGA made for band gaps": {"k_mesh": "3×3×3, through Γ", "spin": "It was run without spin.", "outcome": "Each dopant gives 1 free electron to the host's conduction band, or 5.9×10²⁰ cm⁻³.", "undoped_gap_eV": 2.066, "gap_change_eV": 0.208, "conduction_edge": {"shift_eV": 0.2, "weight_kept_percent": 82, "on_the_dopant_percent": 5.4, "split_between": [{"shift_eV": -1.519, "weight_percent": 17}, {"shift_eV": 0.2, "weight_percent": 82}]}, "valence_edge": {"shift_eV": -0.008, "weight_kept_percent": 96, "on_the_dopant_percent": 0.0, "split_between": [{"shift_eV": -0.28, "weight_percent": 13}, {"shift_eV": 0.037, "weight_percent": 82}]}, "free_electrons": {"with_the_dopant": {"fermi_level_above_the_conduction_edge_eV": 0.636, "fermi_level_above_the_valence_edge_eV": 2.91, "absorption_edge's_rise_eV": 0.932, "optical_mass_in_electron_masses": 0.431, "unscreened_plasma_energy_eV": 1.37}, "undoped_in_a_uniform_background": {"gap_change_eV": -0.029, "fermi_level_above_the_conduction_edge_eV": 0.793, "absorption_edge's_rise_eV": 0.852, "optical_mass_in_electron_masses": 0.397, "unscreened_plasma_energy_eV": 1.43}, "undoped_with_rigid_bands": {"fermi_level_above_the_conduction_edge_eV": 0.789, "absorption_edge's_rise_eV": 0.877, "optical_mass_in_electron_masses": 0.398, "optical_mass_by_axis": {"across c": 0.404, "along c": 0.386}, "unscreened_plasma_energy_eV": 1.43, "states_at_the_fermi_level_per_eV_cm3": 1.4e+21}}, "band_at_the_fermi_surface": {"slope_over_the_undoped_band's": 0.92, "with_only_the_seven_nearest_put_down_to_the_array": 0.91, "with_the_array's_own_slowing": 0.81, "weight_kept_percent": 87, "on_the_dopant_percent": 3.0, "mostly_in_its_shell": "p", "on_the_replaced_atom_when_undoped_percent": 0.7}, "scattering_potential_for_electrons_eV_ang3": 180.0, "impurity_bands_in_the_gap": [{"mean_eV": 0.66, "range_eV": [0.55, 0.68], "filled_percent": 100, "on_the_dopant_percent": 25, "on_its_neighbours_percent": 54, "can_hold_electrons": 2}], "dopant's_own_levels": [{"shell": "p", "lies": "in the conduction band", "mean_eV": 4.19, "range_eV": [4.0, 4.49], "filled_percent": 0, "on_the_dopant_percent": 35}], "energies_looked_at_eV": [-1.1, 5.8]}, "LAK, a meta-GGA made for gaps and bonding": {"k_mesh": "3×3×3, through Γ", "spin": "It was run without spin.", "outcome": "Each dopant gives 1 free electron to the host's conduction band, or 5.9×10²⁰ cm⁻³.", "undoped_gap_eV": 1.463, "gap_change_eV": 0.303, "conduction_edge": {"shift_eV": 0.295, "weight_kept_percent": 72, "on_the_dopant_percent": 9.0, "split_between": [{"shift_eV": -1.002, "weight_percent": 27}, {"shift_eV": 0.295, "weight_percent": 72}]}, "valence_edge": {"shift_eV": -0.008, "weight_kept_percent": 96, "on_the_dopant_percent": 0.0, "split_between": [{"shift_eV": -0.275, "weight_percent": 14}, {"shift_eV": 0.039, "weight_percent": 81}]}, "free_electrons": {"with_the_dopant": {"fermi_level_above_the_conduction_edge_eV": 0.627, "fermi_level_above_the_valence_edge_eV": 2.393, "absorption_edge's_rise_eV": 1.016, "optical_mass_in_electron_masses": 0.43, "unscreened_plasma_energy_eV": 1.37}, "undoped_in_a_uniform_background": {"gap_change_eV": -0.004, "fermi_level_above_the_conduction_edge_eV": 0.836, "absorption_edge's_rise_eV": 0.918, "optical_mass_in_electron_masses": 0.398, "unscreened_plasma_energy_eV": 1.43}, "undoped_with_rigid_bands": {"fermi_level_above_the_conduction_edge_eV": 0.835, "absorption_edge's_rise_eV": 0.921, "optical_mass_in_electron_masses": 0.398, "optical_mass_by_axis": {"across c": 0.403, "along c": 0.388}, "unscreened_plasma_energy_eV": 1.43, "states_at_the_fermi_level_per_eV_cm3": 1.4e+21}}, "band_at_the_fermi_surface": {"slope_over_the_undoped_band's": 0.92, "with_only_the_seven_nearest_put_down_to_the_array": 0.91, "with_the_array's_own_slowing": 0.8, "weight_kept_percent": 86, "on_the_dopant_percent": 3.1, "mostly_in_its_shell": "s", "on_the_replaced_atom_when_undoped_percent": 0.7}, "impurity_bands_in_the_gap": [{"mean_eV": 0.63, "range_eV": [0.47, 0.66], "filled_percent": 100, "on_the_dopant_percent": 25, "on_its_neighbours_percent": 51, "can_hold_electrons": 2}], "dopant's_own_levels": [{"shell": "p", "range_at_its_few_k_points_eV": [3.6, 4.48], "on_the_dopant_percent": 31}], "energies_looked_at_eV": [-1.1, 5.3], "notes": ["Its k-mesh is too coarse to give a wide band's mean level or filling, and may part one such band into several entries."]}, "no_result": {"HSE06": "It wasn't run in this cell."}, "agreement": "The methods agree on the number of free carriers. At the undoped lattice the gap widens in r²SCAN, TASK and LAK. Against the rigid bands', the optical mass rises in r²SCAN, TASK and LAK."}, "run_times": ["PBEsol relaxation of a doped cell in VASP, 12 runs (32 to 72 atoms): 142 to 1,493 s each on 8 vCPUs (AMD EPYC).", "r²SCAN relaxation of a doped cell in VASP, 19 runs (32 to 144 atoms): 1,211 to 14,744 s each on 32 vCPUs (AMD EPYC, Intel Xeon).", "r²SCAN relaxation of a doped cell in VASP, 5 runs (32 atoms): 957 to 1,729 s each on 16 vCPUs (AMD EPYC, Intel Xeon).", "r²SCAN bands of the doped cell in VASP (144 atoms): 3,458 s on 32 vCPUs (AMD EPYC).", "r²SCAN bands of the undoped cell in VASP (144 atoms): 1,694 s on 32 vCPUs (AMD EPYC).", "r²SCAN bands of the undoped cell with carriers in a uniform background in VASP (144 atoms): 1,873 s on 32 vCPUs (Intel Xeon).", "TASK bands of the doped cell in VASP (144 atoms): 2,869 s on 32 vCPUs (AMD EPYC).", "TASK bands of the undoped cell in VASP (144 atoms): 2,910 s on 32 vCPUs (Intel Xeon).", "TASK bands of the undoped cell with carriers in a uniform background in VASP (144 atoms): 2,340 s on 32 vCPUs (AMD EPYC).", "LAK bands of the doped cell in VASP (144 atoms): 3,185 s on 32 vCPUs (Intel Xeon).", "LAK bands of the undoped cell in VASP (144 atoms): 3,335 s on 32 vCPUs (AMD EPYC).", "LAK bands of the undoped cell with carriers in a uniform background in VASP (144 atoms): 2,055 s on 32 vCPUs (AMD EPYC).", "r²SCAN stress of the doped cell in VASP (144 atoms): 5,462 s on 32 vCPUs (AMD EPYC).", "r²SCAN stress of the undoped cell in VASP (144 atoms): 1,878 s on 32 vCPUs (Intel Xeon)."]}